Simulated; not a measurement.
{"formula": "MgCo2F6", "space_group": "R3", "property": "dielectric response", "method": {"name": "r²SCAN+U (U = 2.3 eV on Co) finite displacements for the vibrations and the Born charges, by forces and Berry phases, and PBEsol+U (U = 3.32 eV on Co) perturbation theory for the electronic permittivity, at 0 K, in its magnetic order", "program": "dft", "known_error": "In our tests on magnetic insulators, nearly all with a U, PBEsol's electronic permittivity on its own structures was typically 17% above the measured one (17 crystals, whose mean errors ran from 5 to 40%), and in CrN, where it stood in as it does here, both permittivities were about 35% above those of one measured film."}, "notes": ["The indices and the reflectance, at normal incidence, hold well below the gap and above the vibrations, and the polarisability is by Clausius and Mossotti's relation. A single permittivity is a mean over directions, and the single index and the reflectance follow from the mean electronic permittivity. The principal indices are listed lowest first, and the birefringence is their spread.", "Tensors have x along a and y in the plane of a and b, and a Born tensor is that of the atom at its site's listed position, with a row for each direction of the field. An element's sites are numbered in the structure's order.", "The listed frequencies are harmonic, at Γ and transverse, with each degenerate set given once. Stability away from Γ wasn't calculated.", "The static permittivity is for a cell that keeps its shape, so it leaves out any part from a piezoelectric strain.", "The remaining notes are on the crystal's structure and ground state.", "In our tests on five chlorides and bromides, the gap in r²SCAN with a U was up to 1.5 eV too narrow. We have tested no fluoride, whose gap may be several eV too narrow.", "r²SCAN+U can choose the wrong magnetic order, or give one to a crystal that really has none."], "caution": "Some of these results are doubtful; see the notes after them.", "structure": {"cell": {"a": 5.224, "c": 13.947}, "sites": [["Mg", "3a", 0, 0, 0], ["Co", "3a", 0, 0, 0.3029], ["Co", "3a", 0, 0, 0.5052], ["F", "9b", 0.0275, 0.3444, 0.5808], ["F", "9b", 0.0648, 0.7131, 0.0706]], "relaxed_in": "r²SCAN+U (U = 2.3 eV on Co)", "starting_structure": "a calculated one from the Alexandria database"}, "values": {"static_permittivity": 5.31, "electronic_permittivity": 2.39, "ionic_permittivity": 2.92, "refractive_index": 1.55, "principal_refractive_indices": [1.542, 1.542, 1.552], "birefringence": 0.01, "reflectance_below_the_gap": 0.046, "electronic_polarisability_Å3_per_formula_unit": 8.3, "static_permittivity_tensor": [[4.85, 0, 0], [0, 4.85, 0], [0, 0, 6.25]], "electronic_permittivity_tensor": [[2.38, 0, 0], [0, 2.38, 0], [0, 0, 2.41]], "born_charges_e": [{"site": "Mg", "mean": 2.07, "tensor": [[2.18, -0.09, 0], [0.09, 2.18, 0], [0, 0, 1.86]]}, {"site": "Co1", "mean": 2.11, "tensor": [[2.1, 0.08, 0], [-0.08, 2.1, 0], [0, 0, 2.12]]}, {"site": "Co2", "mean": 2.19, "tensor": [[2.03, -0.06, 0], [0.06, 2.03, 0], [0, 0, 2.51]]}, {"site": "F1", "mean": -1.08, "tensor": [[-1.24, 0.12, 0.23], [0.1, -1.04, -0.31], [0.27, -0.34, -0.95]]}, {"site": "F2", "mean": -1.04, "tensor": [[-1.18, 0.21, -0.08], [0.19, -0.74, 0.07], [-0.08, 0.07, -1.21]]}], "infrared_active_frequencies_cm-1": [153, 184, 199, 202, 214, 229, 271, 293, 306, 348, 364, 382, 395, 452, 459, 493], "permittivity_that_each_adds": [0.03, 0.31, 0.02, 0.22, 0.14, 0.31, 0.11, 0.19, 0.1, 0.12, 0.07, 0.25, 0.67, 0.1, 0.29, 0.0], "other_optical_frequencies_cm-1": [], "highest_polar_longitudinal_frequency_cm-1": 552}, "ground_state": {"method": "r²SCAN+U", "program": "dft", "energy_above_hull_meV_per_atom": 90, "magnetic_order": "antiferromagnetic"}, "notes_on_the_results": {"notes": ["Those differ slightly, which adds to the error of any difference between the runs, and can by itself fail a check.", "Perturbation theory here doesn't take r²SCAN with spin, so the electronic permittivity is PBEsol+U's, on the same structure. HSE06 gave no electronic permittivity. In HSE06 this magnet came out with no gap, or almost none. Its states weren't searched in that functional, so that needn't be the lowest. So PBEsol stood in for HSE06, with a U of 3.32 eV on Co. In our tests PBEsol+U's value was 8 to 34% above HSE06's in seven magnets, and 81% in one with a narrow gap, so it doesn't compare well with another crystal's in HSE06.", "Of the 2.92 that the ions add to the mean permittivity, 0.67 comes from the vibration at 395 cm⁻¹ (kinetic energy 65% F, 23% Mg and 11% Co), 0.31 from that at 184 cm⁻¹ (49% Co, 35% F and 16% Mg) and 0.31 from that at 229 cm⁻¹ (88% F and 10% Co). The polar vibrations' mean frequency, weighted by what each adds and taken over inverse squares, is 276 cm⁻¹.", "The lowest optical vibration's kinetic energy is 94% F, and the highest one's 98% F.", "For comparison, the crystal was relaxed again and calculated wholly in PBEsol, with a U of 3.32 eV on Co. Its volume there is 0.3% larger. Its gap on the k-mesh is then 3.03 eV. That gives a mean electronic permittivity of 2.38 and a static one of 5.52, with the lowest vibration at 147 cm⁻¹. That relaxation, and any run in PBEsol with phonons or Berry phases, count in this record's times, but not in its values."]}, "run_times": {"this_property": ["r²SCAN+U finite-difference Γ-point phonons with their ground state (18 atoms, 49 k-points, spin-polarised): 12 min on 16 vCPUs (Intel Xeon).", "r²SCAN+U single point with Berry-phase polarisation, 19 runs (18 atoms, 5×5×5 k-mesh, spin-polarised): 17 to 75 s each on 16 vCPUs, summing to 15 min.", "HSE06 single point (18 atoms, 16 k-points, spin-polarised): 4.7 min on 16 vCPUs (Intel Xeon).", "PBEsol+U single point (18 atoms, 49 k-points, spin-polarised): 36 s on 4 vCPUs (Intel Xeon).", "PBEsol+U search for the lowest filling of the orbitals, 3 runs (18 atoms, 16 k-points, spin-polarised, light settings): 7 to 38 s each on 4 vCPUs (Intel Xeon), summing to 53 s.", "PBEsol+U single point, 5 runs (18 atoms, spin-polarised): from 10 s (32 k-points, light settings) to 14 s (49 k-points) on 4 vCPUs (Intel Xeon), summing to 55 s.", "PBEsol+U single point, 2 runs (18 atoms, 196 k-points, spin-polarised): 12 to 13 s each on 16 vCPUs (Intel Xeon).", "PBEsol+U single point with band energies, 4 runs (18 atoms, 196 k-points, spin-polarised): from 13 s (bands at 10 k-points) to 34 s (bands at 47 k-points) on 16 vCPUs (Intel Xeon), summing to 83 s.", "PBEsol+U DFPT permittivity and Born charges with their ground state (18 atoms, 49 k-points, spin-polarised): 5.5 min on 16 vCPUs (Intel Xeon).", "PBEsol+U relaxation (18 atoms, 49 k-points, spin-polarised, 5 steps): 6 s on 16 vCPUs (AMD EPYC).", "PBEsol+U DFPT Γ-point phonons, permittivity and Born charges with their ground state (18 atoms, 49 k-points, spin-polarised): 32 min on 16 vCPUs (Intel Xeon).", "Together these used 19 vCPU-hours."]}}